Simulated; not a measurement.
{"formula": "C16H18N2O", "space_group": "P-1", "property": "band gap under pressure", "method": {"name": "r²SCAN+rVV10, from cells of slightly less and more volume with the shape and atoms relaxed, at 0 K", "program": "dft", "known_error": "In our tests of r²SCAN on nine mostly stiff crystals without moments, the gap's dE/d ln V was on average 1.0 eV from the measured one and its dE/dP 7 meV per GPa, though a soft crystal's error per GPa can be many times that."}, "notes": ["Its molecules, chains or layers are only weakly bound to one another, so the modulus, and any slope per GPa, is rough.", "The remaining notes are on the crystal's structure and ground state.", "In a crystal of molecules, the gap in r²SCAN+rVV10 was typically 35 to 45% narrower than by G₀W₀ in our tests."], "values": {"gap_slope_with_pressure_meV_per_GPa": -137, "gap_slope_with_log_volume_eV": 1.32, "least_direct_gap_slope_with_log_volume_eV": 1.32, "hydrostatic_bulk_modulus_GPa": 9.6}, "structure": {"cell": {"a": 6.879, "b": 8.708, "c": 11.957, "alpha": 71.86, "beta": 80.18, "gamma": 79.15}, "sites": [["C", "2i", 0.0251, 0.2294, 0.432], ["C", "2i", 0.0353, 0.8973, 0.1624], ["C", "2i", 0.0274, 0.3745, 0.8163], ["C", "2i", 0.0881, 0.2049, 0.8507], ["C", "2i", 0.1614, 0.5644, 0.2196], ["C", "2i", 0.1784, 0.6751, 0.6033], ["C", "2i", 0.1957, 0.63, 0.7351], ["C", "2i", 0.2203, 0.8353, 0.2017], ["C", "2i", 0.2174, 0.3171, 0.0219], ["C", "2i", 0.2257, 0.5224, 0.5595], ["C", "2i", 0.2261, 0.4711, 0.9242], ["C", "2i", 0.2852, 0.6681, 0.2276], ["C", "2i", 0.2751, 0.1217, 0.9037], ["C", "2i", 0.291, 0.707, 0.7905], ["C", "2i", 0.3091, 0.6085, 0.9085], ["C", "2i", 0.3356, 0.7873, 0.5374], ["H", "2i", 0.015, 0.1803, 0.5285], ["H", "2i", 0.0181, 0.9728, 0.8607], ["H", "2i", 0.0685, 0.1271, 0.394], ["H", "2i", 0.0635, 0.2948, 0.0549], ["H", "2i", 0.1429, 0.306, 0.4044], ["H", "2i", 0.1123, 0.442, 0.5946], ["H", "2i", 0.2117, 0.4346, 0.2397], ["H", "2i", 0.2338, 0.5597, 0.463], ["H", "2i", 0.2864, 0.3243, 0.0952], ["H", "2i", 0.3166, 0.9167, 0.2081], ["H", "2i", 0.3044, 0.9028, 0.5595], ["H", "2i", 0.3336, 0.8151, 0.4419], ["H", "2i", 0.3474, 0.8217, 0.7504], ["H", "2i", 0.375, 0.6348, 0.9749], ["H", "2i", 0.3693, 0.4524, 0.584], ["H", "2i", 0.4334, 0.6173, 0.2529], ["H", "2i", 0.4518, 0.1155, 0.026], ["H", "2i", 0.4851, 0.7288, 0.5585], ["O", "2i", 0.3686, -0.0025, 0.8785], ["N", "2i", 0.1531, 0.4842, 0.8198], ["N", "2i", 0.3305, 0.1794, 0.983]], "relaxed_in": "r²SCAN+rVV10", "starting_structure": "a measured one from the Crystallography Open Database"}, "ground_state": {"method": "r²SCAN+rVV10", "program": "dft", "energy_above_hull_meV_per_atom": 150, "band_gap_eV": 2.96, "magnetic_order": "none"}, "notes_on_the_results": {"notes": ["With 2% less and more volume (steps of 0.02 in ln V), and the shape and atoms relaxed, the pressure changes by +0.21 and −0.18 GPa, which is a bulk modulus of 9.6 GPa. Each 1% of volume changes a by 0.38%, b by 0.31% and c by 0.28%, and the angles too.", "The r²SCAN+rVV10 gap changes by −27 meV when squeezed and by +26 meV when stretched, so dE/d ln V is 1.32 eV and dE/dP is −137.3 meV per GPa.", "The gap stays direct, so the least direct gap has nearly the same slope.", "The remaining notes are on the crystal's structure and ground state.", "Its volume ends 7% smaller than in the measured structure from which it began. The calculation leaves out thermal and zero-point expansion."]}, "run_times": {"this_property": ["r²SCAN+rVV10 relaxation in a fixed cell, 11 runs (74 atoms, 72 k-points): from 35 s (1 step) to 4.1 min (11 steps) on 16 vCPUs (Intel Xeon), summing to 27 min.", "r²SCAN+rVV10 single point with band energies, 3 runs (74 atoms, 18 k-points): from 22 s (bands at 50 k-points) to 34 s (bands at 37 k-points) on 16 vCPUs (Intel Xeon), summing to 88 s.", "Together these used 7.6 vCPU-hours."]}}